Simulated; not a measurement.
{"formula": "IrCu2", "space_group": "P-3m1", "property": "relaxed structure and formation energy", "method": {"name": "r²SCAN", "program": "our DFT code", "known_error": "On alloys and other crystals with few anions or none in our tests, it missed measured formation enthalpies by 0.05 eV per atom and volumes by 1.5% on average. Its competing phases and elements may have used any of our builds. Put on one zero, their energies agreed within 0.13 meV per atom in nine of ten, but about one magnetic run in fifty ended in another state."}, "notes": ["A learned potential took the relaxation's first steps, and DFT finished it. No distortion of lower symmetry was looked for, except any that an order of spins or orbitals brings, so the crystal may be unstable against one.", "The values with spin–orbit coupling rest on a further run, with no atom moved. All the others leave it out. In our tests on six compounds, our DFT code and VASP differed by 0.01 eV per atom on average in the coupling's effect on the formation energy.", "The hull is built from a list of measured and predicted phases of these elements, in the same method. Most of those were relaxed by a learned potential and then loosely by DFT, which in a few left the potential's cell as it was.", "In our tests the cohesive energies of 22 transition metals missed by 0.4 eV per atom on average, and a compound carries its elements' errors in proportion.", "The states at the Fermi level are averaged over about 0.1 eV.", "The formation energy is relative to fcc Ir and fcc Cu.", "Our list of phases has no other structure of this formula, so none was compared."], "values": {"formation_energy_eV_per_atom": 0.056, "energy_above_hull_meV_per_atom": 56, "cohesive_energy_eV_per_atom": 4.92, "band_gap_eV": 0.0, "states_at_fermi_level_per_eV_per_atom": 0.65, "unenhanced_sommerfeld_coefficient_mJ_per_K2_per_mol_of_atoms": 1.54, "density_g_per_cm3": 13.97, "volume_Å3_per_atom": 12.65, "magnetic_order": "none", "formation_energy_with_spin_orbit_eV_per_atom": 0.044, "band_gap_with_spin_orbit_eV": 0.0, "states_at_fermi_level_with_spin_orbit_per_eV_per_atom": 0.79, "dimensions_of_bonding": 3, "is_polar": false, "nearest_neighbours_Å": {"Cu–Cu": 2.5, "Ir–Cu": 2.64}, "neighbours": {"Ir": "6 Cu at 2.64 Å and 6 Ir at 2.64 Å [cuboctahedron]", "Cu": "9 Cu (3 at 2.50 and 6 at 2.64 Å) and 3 Ir at 2.64 Å [cuboctahedron]"}, "lowest_mixture_of_other_formulas": [{"formula": "Cu", "share_of_atoms": 0.667}, {"formula": "Ir", "share_of_atoms": 0.333}], "energy_above_that_mixture_meV_per_atom": 56}, "structure": {"cell": {"a": 2.639, "c": 6.292}, "sites": [["Ir", "1a", 0, 0, 0], ["Cu", "2d", "1/3", "2/3", 0.342]], "relaxed_in": "r²SCAN", "before_relaxation": {"source": "a calculated one from the Alexandria database", "space_group": "P-3m1", "cell": {"a": 2.669, "c": 6.36}, "sites": [["Ir", "1a", 0, 0, 0], ["Cu", "2d", "1/3", "2/3", 0.3408]]}}, "notes_on_the_results": {"notes": ["No lower state came from starting with parallel or opposed spins."]}, "run_times": {"relaxation_and_ground_state": ["The learned potential PET-MAD, first guess at the structure, which DFT may not use (3 atoms): 18 s on 4 vCPUs (Intel Xeon).", "Our DFT code, r²SCAN single point, 10 runs: from 3 s (3 atoms, 882 k-points, light settings) to 33 s (6 atoms, 576 k-points, spin-polarised, light settings) on 4 vCPUs (Intel Xeon), summing to 2.2 min.", "Our DFT code, r²SCAN relaxation (3 atoms, 1,125 k-points, 5 steps): 11 s on 4 vCPUs (Intel Xeon).", "Our DFT code, r²SCAN relaxation (3 atoms, 6,561 k-points, 5 steps): 9 s on 16 vCPUs (Intel Xeon).", "Our DFT code, r²SCAN single point with band energies (3 atoms, 1,125 k-points, bands at 582 k-points): 10 s on 4 vCPUs (Intel Xeon).", "Our DFT code, r²SCAN single point with density of states (3 atoms, 3,888 k-points): 26 s on 4 vCPUs (Intel Xeon).", "Our DFT code, r²SCAN+SOC single point with density of states (3 atoms, 3,888 k-points): 9 s on 16 vCPUs (AMD EPYC).", "Together these used 18 vCPU-minutes."]}}